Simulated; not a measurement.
{"formula": "FrCeS2", "space_group": "R-3m", "property": "Bader charges", "method": {"name": "r²SCAN+rVV10, with Bader's analysis of the density", "program": "our DFT code", "known_error": "In our tests on over 100 crystals, our DFT code's and VASP's mean charges of an element differed by 0.01 e in the median, and by about 0.3 e at most, in perchlorates, where our DFT code's match a calculation with all the electrons."}, "notes": ["A Bader charge is not an oxidation state: in a salt it's usually smaller, and in an alloy it also counts how the atoms share the space.", "Our own script averages the atoms' charges, and gives any maximum of the density on a bond between two like atoms of a non-metal or metalloid to those atoms.", "The values leave out spin–orbit coupling.", "The remaining notes are on the crystal's structure and ground state.", "Nearly all the compounds of Fr from which the hull is built are copies of like elements' compounds, so a missing competing phase is likelier than usual.", "r²SCAN leaves the 4f electron of trivalent Ce at the Fermi level, which can make an insulator a metal. A partly filled 4f shell has several states in r²SCAN, and a calculation can end in one that is up to 0.1 eV per atom above the lowest.", "Beside the open 4f shell of trivalent Ce, Eu or Yb, the gap in r²SCAN+rVV10 usually opens at the 4f levels, and was 4 to 8 times too narrow in our tests on five oxides.", "r²SCAN+rVV10 can choose the wrong magnetic order, or give one to a crystal that really has none."], "caution": "The crystal's structure or ground state is in some doubt; see the notes after the results.", "values": {"mean_charges_e": {"Fr": 0.79, "Ce": 1.89, "S": -1.34}, "mean_basin_volumes_Å3": {"Fr": 40.7, "Ce": 20.9, "S": 33.8}}, "structure": {"cell": {"a": 4.27, "c": 24.544}, "sites": [["Fr", "3a", 0, 0, 0], ["Ce", "3b", 0, 0, 0.5], ["S", "6c", 0, 0, 0.2277]], "relaxed_in": "r²SCAN+rVV10", "starting_structure": "a guess, made by putting other elements into another crystal's structure, with its cell estimated from like compounds, by learned potentials and a fit to DFT's volumes"}, "ground_state": {"method": "r²SCAN+rVV10", "program": "our DFT code", "energy_above_hull_meV_per_atom": 0, "magnetic_order": "ferromagnetic", "kind_of_order_is_decided_in_this_method": false}, "notes_on_the_results": {"notes": ["The remaining notes are on the crystal's structure and ground state.", "The magnetic order is undecided, since the lowest states are too close to rank with confidence.", "The gap depends on the order: in r²SCAN+rVV10 and on the same k-points, another state, with opposed spins and no net moment, has a gap that is 0.07 eV wider."]}, "run_times": {"this_property": ["Our DFT code, r²SCAN+rVV10 single point with Bader charges (4 atoms, 512 k-points, spin-polarised): 1.8 min on 4 vCPUs (Intel Xeon)."]}}